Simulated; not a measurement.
{"formula": "Sr2CuGaO3S", "space_group": "P4/nmm", "property": "point defect", "of": {"defect": "S vacancy"}, "method": {"name": "HSE06 supercell at one k-point, with the atoms held where r²SCAN left them after a search in PBEsol, and corrected for its size", "program": "VASP 6.6.1, with our DFT code for the band gap and the permittivities, and pydefect 0.10.1 for the correction", "known_error": "Seven anion vacancies' levels were 0.5 eV from measured ones on average."}, "notes": ["Charges from +2 to 0 were calculated, in a supercell of 128 atoms whose images lie 10.9 Å apart. There, at one mean-value k-point, away from Γ, VASP relaxed six defect structures with PBEsol, and then, with r²SCAN, the best at each charge that the defect held. A relaxation stops, often at its first step in the second functional, once it is predicted to gain under 4 meV more in the first or 8 meV in the second, and that gain is counted. One that runs out of steps may have up to 50 meV left. The size correction (after Kumagai and Oba) uses a static permittivity of 13.2 to 16.0 by axis.", "The remaining notes are on the crystal's structure and ground state.", "r²SCAN puts Cu's and Ag's filled d levels too high, so such a compound's gap is typically 0.8 to 1.5 eV too narrow, and can close."], "caution": "Some of these results are doubtful; see the notes after them.", "structure": {"origin_choice": 2, "cell": {"a": 3.858, "c": 15.749}, "sites": [["Sr", "2c", 0.25, 0.25, 0.1843], ["Sr", "2c", 0.25, 0.25, 0.4133], ["Cu", "2a", 0.75, 0.25, 0], ["Ga", "2c", 0.25, 0.25, 0.6884], ["O", "2c", 0.25, 0.25, 0.5693], ["O", "4f", 0.75, 0.25, 0.2884], ["S", "2c", 0.25, 0.25, 0.9099]], "relaxed_in": "r²SCAN", "starting_structure": "a calculated one from the Materials Project"}, "values": {"host_band_gap_eV": 2.06, "stable_charges": [2, 0], "further_charges_may_be_stable": true, "transition_levels": [{"charges": "+2/0", "above_valence_band_eV": 0.51, "below_conduction_band_eV": 1.56}]}, "ground_state": {"method": "r²SCAN", "program": "our DFT code", "energy_above_hull_meV_per_atom": 15, "magnetic_order": "none"}, "notes_on_the_results": {"notes": ["VASP then ran HSE06 on three of the defect's structures and on the perfect cell, with the atoms held. Those are the states that were stable in r²SCAN or might become so, and the hybrid hasn't tested any other charge. The valence-band top is the perfect cell's highest level, moved by r²SCAN's step from its k-point to the true top, and the gap of 2.1 eV is HSE06's by our DFT code.", "As the Fermi level rises through the gap, the defect's charge goes from +2 to 0. (+2/0) lies 0.51 eV above the valence-band top and 1.56 eV below the conduction-band bottom. It takes more than one electron at once, but there the charge +1 lies 0.01 eV higher, so near that a negative U isn't shown. No negative state was found to be stable in the gap.", "Counting from the valence-band top, the study from r²SCAN's energies, in the same gap, has no level in the gap.", "At a charge of +2, its 4 nearest Cu (at first 2.39 Å away) move about 0.35 Å outwards. At a charge of 0, its 4 nearest Cu (at first 2.39 Å away) move about 0.25 Å inwards.", "No run was made at a negative charge, since the search stops where PBEsol shows no level of the defect's own for more electrons, so such a state isn't ruled out."]}, "run_times": {"this_property": ["Our DFT code, r²SCAN single point (16 atoms, 36 k-points): 10 s on 4 vCPUs (AMD EPYC).", "Our DFT code, HSE06 single point (16 atoms, 98 k-points): 77 s on 16 vCPUs (AMD EPYC).", "Our DFT code, r²SCAN single point with band energies (16 atoms, 98 k-points, bands at 4 k-points): 14 s on 4 vCPUs (AMD EPYC).", "Our DFT code, r²SCAN DFPT Γ-point phonons, permittivity and Born charges with their ground state (16 atoms, 98 k-points, further k-points of its own for the field's response): 64 s on 16 vCPUs (AMD EPYC).", "pydefect, finite-size charge corrections, 8 runs: 2 to 3 s each on 4 vCPUs (AMD EPYC), summing to 19 s.", "Its runs, timed or not, include those on the perfect crystal, and the semilocal search for the defect's structures."]}}